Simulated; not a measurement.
{"formula": "KAg3Se2", "space_group": "C2/m", "property": "dielectric response", "method": {"name": "r²SCAN perturbation theory, at 0 K", "program": "dft"}, "notes": ["In our tests on crystals that have gaps under 1.5 eV and no Pb or Bi, the electronic permittivity was up to 40% off.", "The indices and the reflectance, at normal incidence, hold well below the gap and above the vibrations, and the polarisability is by Clausius and Mossotti's relation. A single permittivity is a mean over directions, and the single index and the reflectance follow from the mean electronic permittivity. The principal indices are listed lowest first, and the birefringence is their spread.", "Tensors have x along a and y in the plane of a and b, and a Born tensor is that of the atom at its site's listed position, with a row for each direction of the field. An element's sites are numbered in the structure's order.", "The listed frequencies are harmonic, at Γ and transverse, with each degenerate set given once. Stability away from Γ wasn't calculated.", "The remaining notes are on the crystal's structure and ground state.", "r²SCAN puts Cu's and Ag's filled d levels too high, so such a compound's gap is typically 0.6 to 1.1 eV too narrow, and can close."], "caution": "Some of these results are doubtful; see the notes after them.", "values": {"static_permittivity": 24.3, "electronic_permittivity": 8.07, "ionic_permittivity": 16.2, "refractive_index": 2.84, "principal_refractive_indices": [2.644, 2.931, 2.939], "birefringence": 0.296, "reflectance_below_the_gap": 0.23, "electronic_polarisability_Å3_per_formula_unit": 24.3, "static_permittivity_tensor": [[14.7, 0, -2.4], [0, 43.9, 0], [-2.4, 0, 14.2]], "electronic_permittivity_tensor": [[8.33, 0, -0.59], [0, 8.64, 0], [-0.59, 0, 7.25]], "born_charges_e": [{"site": "K", "mean": 1.41, "tensor": [[1.2, 0, -0.02], [0, 1.17, 0], [0.05, 0, 1.87]]}, {"site": "Ag1", "mean": 0.98, "tensor": [[0.62, 0, 0.48], [0, 1.57, 0], [0.27, 0, 0.76]]}, {"site": "Ag2", "mean": 1.05, "tensor": [[1.48, 0, -0.19], [0, 0.99, 0], [0.07, 0, 0.68]]}, {"site": "Ag3", "mean": 1.08, "tensor": [[1.26, 0, -0.25], [0, 1.49, 0], [-0.3, 0, 0.5]]}, {"site": "Se1", "mean": -2.41, "tensor": [[-2.32, 0, 0.05], [0, -2.93, 0], [-0.15, 0, -1.96]]}, {"site": "Se2", "mean": -2.13, "tensor": [[-2.24, 0, -0.07], [0, -2.29, 0], [0.06, 0, -1.85]]}], "infrared_active_frequencies_cm-1": [20, 36, 48, 64, 64, 74, 77, 83, 104, 108, 133, 144, 146, 157, 170], "permittivity_that_each_adds": [9.14, 0.08, 0.55, 1.41, 0.01, 0.0, 0.6, 0.14, 1.93, 0.83, 0.71, 0.09, 0.7, 0.01, 0.02], "other_optical_frequencies_cm-1": [28, 40, 47, 57, 58, 73, 79, 82, 84, 90, 96, 111, 117, 134, 136, 156, 164, 170], "highest_polar_longitudinal_frequency_cm-1": 171}, "structure": {"cell": {"a": 16.548, "b": 4.363, "c": 8.874, "beta": 115.11}, "sites": [["K", "4i", 0.1347, 0, 0.0493], ["Ag", "4i", 0.0574, 0, 0.4048], ["Ag", "4i", 0.3123, 0, 0.563], ["Ag", "4i", 0.4074, 0, 0.3539], ["Se", "4i", 0.2037, 0, 0.7089], ["Se", "4i", 0.4843, 0, 0.79]], "relaxed_in": "r²SCAN", "starting_structure": "a measured one from the Crystallography Open Database"}, "ground_state": {"method": "r²SCAN", "program": "dft", "energy_above_hull_meV_per_atom": 0, "magnetic_order": "none"}, "notes_on_the_results": {"notes": ["The least direct gap is only 0.39 eV in r²SCAN, whose gaps are usually too narrow, so the electronic permittivity and the figures that grow with it may be too large. In our tests r²SCAN's ε∞ was 7% above measurement in GaAs, but 29% in Cu₂O, whose band edge has d states.", "Of the 16.2 that the ions add to the mean permittivity, 9.14 comes from the vibration at 20 cm⁻¹ (kinetic energy 79% Ag and 20% Se), 1.93 from that at 104 cm⁻¹ (50% K, 37% Se and 13% Ag) and 1.41 from that at 64 cm⁻¹ (83% K). The polar vibrations' mean frequency, weighted by what each adds and taken over inverse squares, is 25 cm⁻¹.", "The lowest optical vibration's kinetic energy is 79% Ag and 20% Se, and the highest one's 73% Se and 27% Ag.", "The lowest vibration at Γ, at 20 cm⁻¹, is too near zero to tell whether the crystal would distort.", "The structure's symmetry forbids piezoelectricity.", "The remaining notes are on the crystal's structure and ground state.", "Learned potentials relaxed some other structures of this formula and put them higher, and DFT didn't calculate them, so one may still be lower."], "on_the_method": {"known_error": "In our tests against measurements, in r²SCAN, electronic permittivities over 5, in transition metals' compounds, were typically 16% too high (12 crystals), and static ones from 20 to 40 were 16% off (20, mostly measured at room temperature)."}}, "run_times": {"this_property": ["r²SCAN DFPT Γ-point phonons, permittivity and Born charges with their ground state (12 atoms, 144 k-points, further k-points of its own for the field's response): 6.1 min on 16 vCPUs (Intel Xeon).", "r²SCAN DFPT Γ-point phonons with their ground state (12 atoms, 540 k-points): 3.3 min on 16 vCPUs (AMD EPYC).", "Together these used 2.5 vCPU-hours."]}}